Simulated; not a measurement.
{"formula": "C8H10K2N2Zn", "space_group": "C2/c", "property": "Seebeck coefficient against doping and temperature", "of": {"carriers": "electrons"}, "method": {"name": "Boltzmann equation at a constant relaxation time, on HSE06's bands with spin–orbit coupling, as our own script fitted them to its levels and r²SCAN's", "program": "The DFT code and BoltzTraP2 26.3.1", "known_error": "In our only tests with gaps over 1 eV in r²SCAN, on three oxides and TiCoSb, whose gaps reach 2.2 eV, it fell short of all 14 measured coefficients, typically by a third."}, "notes": ["BoltzTraP2 interpolated the bands from 87 k-points that symmetry leaves distinct, and misses further points near the edges by about 3 meV.", "Each mass is that of one parabolic band with as many electrons and the same conductivity or Seebeck coefficient.", "The values without an axis are for grains of all orientations side by side. In so low a symmetry the axes are the conductivity's principal ones, which are found anew at each doping and temperature.", "While one sign of carrier conducts, the coefficient depends on how the relaxation time changes with energy, and not on its length. The second set of values has scattering in proportion to the density of states, which in doped crystals missed measurements by more, nearly always falling short, and sometimes had the wrong sign.", "Doping only moves the Fermi level in the static crystal's bands, which is crude at 10²¹ per cm³. Phonon drag and polarons are left out, and whether the crystal can be so doped or so heated isn't calculated.", "The remaining notes are on the crystal's structure and ground state.", "The gap in r²SCAN+rVV10 is typically 20 to 30% too narrow, by our tests."], "caution": "Some of these results are doubtful; see the notes after them.", "structure": {"cell": {"a": 14.693, "b": 12.473, "c": 7.048, "beta": 111.52}, "sites": [["K", "4c", 0.25, 0.25, 0], ["K", "4e", 0, 0.1121, 0.25], ["Zn", "4e", 0, 0.8196, 0.25], ["C", "8f", 0.0752, 0.2656, 0.6118], ["C", "8f", 0.0994, 0.0889, 0.96], ["C", "8f", 0.1259, 0.3039, 0.5241], ["C", "8f", 0.1607, 0.0329, 0.0853], ["N", "8f", 0.119, 0.4199, 0.0441], ["H", "8f", 0.059, 0.3873, 0.0616], ["H", "8f", 0.1028, 0.4174, 0.8907], ["H", "8f", 0.1189, 0.499, 0.0789], ["H", "8f", 0.1692, 0.3364, 0.4446], ["H", "8f", 0.2126, 0.0172, 0.6964]], "relaxed_in": "r²SCAN+rVV10", "starting_structure": "a measured one from the Crystallography Open Database"}, "values": {"net_doping_per_cm3": [1e+18, 1e+19, 1e+20, 1e+21], "seebeck_coefficient_microvolt_per_K": {"300 K": [-697, -498, -300, -98], "600 K": [-751, -553, -354, -158], "900 K": [-787, -589, -391, -194]}, "seebeck_coefficient_with_scattering_by_density_of_states_microvolt_per_K": {"300 K": [-671, -473, -277, -101], "600 K": [-749, -550, -353, -161], "900 K": [-787, -589, -391, -195]}, "seebeck_coefficient_by_axis_microvolt_per_K": {"best conducting": {"300 K": [-687, -489, -290, -85], "600 K": [-732, -534, -335, -134], "900 K": [-765, -567, -368, -170]}, "second": {"300 K": [-698, -500, -303, -116], "600 K": [-766, -568, -370, -175], "900 K": [-801, -603, -405, -207]}, "third": {"300 K": [-736, -537, -336, -117], "600 K": [-783, -585, -386, -192], "900 K": [-819, -621, -423, -227]}}, "conductivity_over_relaxation_time_1e18_per_ohm_m_s": {"300 K": [0.0055, 0.055, 0.54, 4.2], "600 K": [0.0036, 0.036, 0.36, 3.0], "900 K": [0.0028, 0.028, 0.28, 2.6]}, "conductivity_over_relaxation_time_by_axis_1e18_per_ohm_m_s": {"best conducting": {"300 K": [0.01, 0.1, 0.98, 7.2], "600 K": [0.0059, 0.059, 0.58, 4.7], "900 K": [0.0042, 0.042, 0.42, 3.6]}, "second": {"300 K": [0.004, 0.04, 0.39, 3.2], "600 K": [0.0029, 0.028, 0.28, 2.6], "900 K": [0.0024, 0.024, 0.24, 2.3]}, "third": {"300 K": [0.0024, 0.024, 0.24, 2.1], "600 K": [0.0021, 0.021, 0.2, 1.9], "900 K": [0.0019, 0.019, 0.19, 1.8]}}, "fermi_level_above_the_conduction_band_bottom_eV": {"300 K": [-0.16, -0.1, -0.04, 0.04], "600 K": [-0.37, -0.25, -0.13, 0.01], "900 K": [-0.59, -0.41, -0.23, -0.04]}, "conductivity_mass_in_electron_masses": {"300 K": [5.1, 5.1, 5.2, 6.7], "600 K": [7.8, 7.8, 7.9, 9.3], "900 K": [9.9, 9.9, 10, 11]}, "seebeck_mass_in_electron_masses": {"300 K": [4.8, 4.8, 4.7, 3.5], "600 K": [3.7, 3.7, 3.6, 3.3], "900 K": [3.2, 3.2, 3.2, 3.1]}, "highest_power_factor_over_relaxation_time_1e10_W_per_m_K2_s": {"300 K": 6.5, "600 K": 7.9, "900 K": 9.7}, "doping_at_that_power_factor_per_cm3": {"300 K": 4e+20, "600 K": 7e+20, "900 K": 1e+21}, "seebeck_coefficient_at_that_power_factor_microvolt_per_K": {"300 K": -190, "600 K": -190, "900 K": -194}, "gap_of_these_bands_eV": 6.09}, "ground_state": {"method": "r²SCAN+rVV10", "program": "dft", "energy_above_hull_meV_per_atom": 384, "magnetic_order": "none"}, "notes_on_the_results": {"notes": ["The electrons are so heavy that they may hop rather than move in bands, which the calculation assumes.", "The bands are r²SCAN's, corrected by a fit to HSE06's own levels at 46 k-points. Near the edges the fit misses a point that is left out of it by about 11 meV, on average.", "The bands have a gap of 6.09 eV, against a gap of 5.15 eV in r²SCAN with spin–orbit coupling.", "Within 0.3 eV of their bottom, the conduction bands have minima at Γ (one valley), at the zone-boundary point k = (0, 0, 0.5) (one valley, 0.07 eV higher) and at a point near k = (0.25, 0, 0.07) (2 valleys, 0.12 eV higher). Here k is in the reciprocal axes of the conventional cell. Near the valence band's top the fit misses one of HSE06's own levels by 26 meV. Near the conduction band's bottom the fit misses one of HSE06's own levels by 62 meV, so a valley there may be only the fit's, and the electrons' masses and coefficients may be well off. Valleys with a barrier of under 15 meV between them count as one.", "The highest power factor is sought among the dopings of 10¹⁷ to 10²¹ per cm³ that give the coefficient the carriers' own sign, and leave the Fermi level within 0.5 eV of the gap. At 900 K it is still rising at one of those limits.", "The remaining notes are on the crystal's structure and ground state.", "Its volume ends 7% smaller than in the measured structure from which it began."]}, "run_times": {"this_property": ["r²SCAN single point, 2 runs (46 atoms): 8 s (18 k-points) and 14 s (75 k-points) on 16 vCPUs (AMD EPYC).", "r²SCAN single point with band energies, 2 runs (46 atoms, 18 k-points): 10 s (bands at 16 k-points) and 17 s (bands at 50 k-points) on 16 vCPUs (AMD EPYC).", "r²SCAN+SOC single point with band energies, 4 runs (46 atoms, 18 k-points): from 9 s (bands at 4 k-points) to 76 s (bands at 83 k-points) on 16 vCPUs, summing to 2.3 min.", "Gaussian-process model of a hybrid's correction to the bands, 4 runs: 1 to 2 s each on 4 vCPUs (AMD EPYC), summing to 5 s.", "HSE06+SOC single point with band energies, 4 runs (46 atoms, 9 k-points, light settings): from 1.8 min (bands at 9 k-points) to 2.1 min (bands at 12 k-points) on 32 vCPUs (Intel Xeon), summing to 8.0 min.", "BoltzTraP2, band interpolation and Boltzmann transport (46 atoms, 29 bands, 87 irreducible k-points): 3 s on 4 vCPUs (AMD EPYC).", "BoltzTraP2, band interpolation and search for valleys (46 atoms, 29 bands, 87 irreducible k-points): 1 s on 4 vCPUs (AMD EPYC).", "Together these used 5.1 vCPU-hours."]}}